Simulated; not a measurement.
{"formula": "C18H24N6NiS4", "space_group": "C2", "property": "refractive index and optical absorption", "method": {"name": "r²SCAN+rVV10 by independent particles, moved to HSE06's gap, without excitons, local fields, phonons or spin–orbit coupling", "program": "dft", "known_error": "In our tests on three crystals of molecules or rare-gas atoms the refractive index was 6 to 9% too high, partly because their relaxed cells are denser than the measured ones."}, "notes": ["The onsets rest on HSE06's gap, which is too narrow in such crystals, and leave out excitons, which lower a real edge and so take back much of that error, or reverse it. In our two tests, that gap lay 0.3 and 0.4 eV above the measured edge of absorption."], "caution": "The crystal's structure or ground state is in some doubt; see the notes after the results.", "structure": {"cell": {"a": 16.006, "b": 4.948, "c": 14.623, "beta": 114.02}, "sites": [["N", "4c", 0.0633, 0, 0.1406], ["N", "4c", 0.1324, 0.8157, 0.1791], ["N", "4c", 0.239, 0.5794, 0.1459], ["H", "4c", 0.0015, 0.5325, 0.7884], ["H", "4c", 0.007, 0.3672, 0.3609], ["H", "4c", 0.0463, 0.392, 0.9093], ["H", "4c", 0.0908, 0.293, 0.8215], ["H", "4c", 0.0922, 0.1846, 0.5429], ["H", "4c", 0.0967, 0.8323, 0.7484], ["H", "4c", 0.1363, 0.6432, 0.6714], ["H", "4c", 0.1838, 0.5875, 0.8023], ["H", "4c", 0.2038, 0.1082, 0.699], ["H", "4c", 0.2096, 0.7987, 0.5509], ["H", "4c", 0.2116, 0.359, 0.2524], ["H", "4c", 0.24, 0.0061, 0.9059], ["Ni", "2a", 0, 0.0078, 0], ["C", "4c", 0.0285, 0.3475, 0.8307], ["C", "4c", 0.0417, 0.1302, 0.206], ["C", "4c", 0.0571, 0.2063, 0.3812], ["C", "4c", 0.0824, 0.0774, 0.3119], ["C", "4c", 0.1034, 0.1092, 0.4793], ["C", "4c", 0.1572, 0.7415, 0.7442], ["C", "4c", 0.1644, 0.9077, 0.4853], ["C", "4c", 0.1693, 0.7552, 0.1161], ["C", "4c", 0.2297, 0.9508, 0.7563], ["S", "4c", 0.1332, 0.9083, 0.9989], ["S", "4c", 0.1656, 0.8351, 0.3716]], "relaxed_in": "r²SCAN+rVV10", "starting_structure": "a measured one from the Crystallography Open Database"}, "values": {"refractive_index_at_long_wavelengths": 1.91, "electronic_permittivity": 3.64, "refractive_index_at_589_nm": 2.01, "refractive_index_at_589_nm_by_polarisation": {"along b": 1.81, "nearly perpendicular to the bc plane": 1.91, "at 3° from c": 2.27}, "birefringence_at_long_wavelengths": 0.354, "birefringence_at_589_nm": 0.469, "abbe_number": 9.8, "onset_of_direct_absorption_at_1_per_μm_eV": 2.92, "onset_above_band_gap_eV": 0.07, "onset_of_direct_absorption_at_10_per_μm_eV": 2.96, "direct_absorption_at_589_nm_per_μm": 0, "efficiency_of_an_ideal_solar_cell_0.5_μm_thick_by_direct_absorption_percent": 4.5}, "ground_state": {"method": "r²SCAN+rVV10", "program": "dft", "energy_above_hull_meV_per_atom": 217, "magnetic_order": "none"}, "notes_on_the_results": {"notes": ["Every transition is moved up by 1.36 eV, which makes the least direct gap 2.92 eV, as in HSE06. The band gap in HSE06 is 2.84 eV, and without phonons nothing is absorbed between the two.", "The transition across r²SCAN+rVV10's least direct gap, at Γ, is weak: its Kane energy 2|p|²/m is 0.11 eV, as a mean over polarisations. The first transition at that point whose mean Kane energy is 1 eV or more lies 2.37 eV higher. But absorption is strong just above that gap, so the transition across the least direct gap doesn't describe the edge.", "The polarisations' onsets lie close together: their spread, from where one reaches 1 per μm to where all do, is 0.04 eV.", "Up to 10 eV, the mean ε₂, smoothed by 0.1 eV, has 5 peaks, of which the lowest in energy and the most prominent are 0.68 at 3.0 eV, 5.9 at 4.1 eV, 3.7 at 5.5 eV and 2.9 at 7.5 eV.", "Sunlight (AM1.5G) offers 2.8 mA/cm² above the band gap of 2.84 eV, of which a film 500 nm thick on a mirror, with no reflection at its front, absorbs 1.9 by direct transitions. With only the radiative loss of a perfect absorber with that gap, a film's efficiency would be 4.5%.", "The remaining notes are on the crystal's structure and ground state.", "In our tests on crystals of molecules, so narrow a gap in r²SCAN+rVV10 was typically 40 to 50% narrower than HSE06's."]}, "run_times": {"this_property": ["HSE06 single point with band energies (53 atoms, 25 k-points, bands at 8 k-points): 48 s on 32 vCPUs (AMD EPYC).", "r²SCAN+rVV10 single point with independent-particle optics (53 atoms, 36 k-points, 217 bands, k·p interpolation between the k-points): 47 s on 16 vCPUs (Intel Xeon).", "r²SCAN+rVV10 single point with independent-particle optics (53 atoms, 36 k-points, 1 k-point for the optics, 74 empty bands): 42 s on 16 vCPUs (Intel Xeon).", "Together these used 49 vCPU-minutes."]}}